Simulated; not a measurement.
{"formula": "MnZn2Al", "space_group": "P4/mmm", "property": "magnetic ground state among collinear orders", "method": {"name": "r²SCAN", "program": "dft", "known_error": "On metals of V to Ni other than oxides and halides in our tests, it told rightly whether a magnet has a net moment or is an antiferromagnet in 82 of 96, made strong magnets' net moments 14% too large on average, and gave moments to 13 of 22 that have no magnetic order. Its competing phases and elements may have used any of our builds. Put on one zero, their energies agreed within 0.13 meV per atom in nine of ten, but about one magnetic run in fifty ended in another state."}, "notes": ["The moments are spins alone, and a site's is that within a sphere whose radius is about 0.4 of its atom's shortest bond.", "Moments that are too large can reverse the polarisation's sign, as they do in iron.", "In our tests r²SCAN made most magnetic metals' net moments too large, a few by over half. A weak moment can be several times too large, and even a large one may not be real."], "caution": "Some of these results are doubtful; see the notes after them.", "structure": {"cell": {"a": 3.775, "c": 3.885}, "sites": [["Mn", "1a", 0, 0, 0], ["Zn", "2e", 0, 0.5, 0.5], ["Al", "1c", 0.5, 0.5, 0]], "relaxed_in": "r²SCAN", "starting_structure": "a calculated one from the Alexandria database"}, "values": {"magnetic_order": "ferromagnetic", "kind_of_order_is_decided_in_this_method": true, "net_moment_μB_per_formula_unit": 2.98, "magnetisation_T": 0.63, "site_moments_μB": {"Mn": 3.29, "Zn": -0.07, "Al": -0.11}, "spin_polarisation_at_fermi_level_percent": -22, "list_of_orders": [{"order": "parallel spins", "energy_meV_per_magnetic_atom": 0}, {"order": "spins opposed in none of the Mn–Mn pairs at 3.78 Å and half at 3.87 Å", "energy_meV_per_magnetic_atom": 34}, {"order": "spins opposed in all of the Mn–Mn pairs at 3.78 Å and all at 3.87 Å", "energy_meV_per_magnetic_atom": 80}, {"order": "spins opposed in none of the Mn–Mn pairs at 3.78 Å and all at 3.87 Å", "energy_meV_per_magnetic_atom": 129}]}, "ground_state": {"method": "r²SCAN", "program": "dft", "energy_above_hull_meV_per_atom": 0}, "notes_on_the_results": {"notes": ["By their coarse meshes of k-points, the list's energies can be several meV off.", "The polarisation is averaged over about 0.1 eV, and is negative since it favours the minority spin.", "This is the lowest state found from seven collinear starts. The list's distances and energies, per Mn, are from rougher runs with fewer k-points, on the structure relaxed from parallel spins. With the two compared states relaxed and with the full k-points, the best other state lies 19.8 meV per Mn higher. The best other state turns over less often than the simplest orders do, as with two layers up and two down, or unevenly, as with one spin in four. Against parallel spins, the lowest of the simplest lies at +83 meV per Mn with the full k-points. The list leaves out further states, from +141 up."]}}